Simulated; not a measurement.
{"molecule": "Ru(EtCp)Me(CO)2", "what": "The cross section and rate for the ionisation of dicarbonyl(ethylcyclopentadienyl)(methyl)ruthenium by electrons, with its polarisability, in the gas", "formula": "C10H12O2Ru", "ligands": {"EtCp": "ethylcyclopentadienyl", "Me": "methyl", "CO": "carbonyl"}, "about": "Each species is calculated as one molecule in vacuum, in its lowest form found. Molecules are chosen to fill series, and some have never been made.", "series": ["The ions of Ru(EtCp)Me(CO)ₙ, in the gas"], "method": {"structure": "The lowest form found of the neutral, a singlet, from starts that the learned potential OrbMol-v2 proposed. It was relaxed in ωB97X-D3(BJ), in PySCF.", "cross_section": "The binary-encounter-Bethe (BEB) model of Kim and Rudd (Phys. Rev. A 50, 3954), a formula with no fitted constant, on the binding and kinetic energies of Hartree–Fock orbitals from PySCF 2.15.1. Those are in def2-TZVP. The level with the largest share (44%) of the orbital that ωB97X-D3(BJ)'s ion lacks is moved to ωB97M-V's vertical ionisation energy, as is any that lies above that, and the others keep Hartree–Fock's energies, which are often too deep. The rates depend strongly on those levels, so they're rougher than the peak. It's the total over all the ions that a collision gives, but leaves out excitation followed by autoionisation. Orbitals of like energies are listed together. Atoms beyond Ne have that basis uncontracted, and SBKJC core potentials, after Huo and Kim (Chem. Phys. Lett. 319, 576). Ionisation from those cores is left out.", "on_G₀W₀'s_levels": "The same sum, on ωB97X-D3(BJ)'s orbitals in that basis, with their binding energies from PySCF's G₀W₀ (density-fitted, by analytic continuation), and with no level moved. Each estimates a band of the photoelectron spectrum, without spin–orbit coupling, though beyond about 20 eV a real band often breaks up into satellites. Levels that DFT puts deeper than 40 eV only keep DFT's energies, and are marked so. A level's make-up is Löwdin's, in the free atoms' orbitals.", "dipole_and_polarisability": "ωB97M-V without its VV10 term, in PySCF, with all electrons in x2c-TZVPPall and diffuse functions. The polarisability is the electronic part alone, from the dipole in small static fields."}, "checks_against_measurements": ["On 1 measured peak cross section of a transition metal's compound, BEB on Hartree–Fock's levels is off by 0.30 Å² (2.0%), but that is too few to judge. BEB on G₀W₀'s levels is off by 9.7%.", "The rates, and the cross sections away from the peak, aren't checked.", "On 23 measured first photoelectron bands of transition metals' compounds (mostly closed shells), G₀W₀ is off by a mean of 0.25 eV (2.6%) and at most 0.7 eV, which passes the limit of 5% that was set beforehand. Their deeper levels aren't checked.", "On 16 measured polarisabilities (of hydrides, halides, three metallocenes and OsO4), ωB97M-V is off by a mean of 0.31 Å³ (3.6%), which passes the limit of 6% that was set beforehand, as do its trends. It had no case like this one, so this counts as unchecked."], "doubts": ["Some of these results are doubtful; see the notes after them."], "vertical_ionisation_energy_eV": {"ωB97M-V": 8.09, "PBE0-D3(BJ)": 8.03, "r²SCAN-D4": 7.96, "B2GP-PLYP-D3(BJ)": 8.29}, "Hartree–Fock_orbitals_[binding_eV,kinetic_eV,electrons]": [[8.7, 35.0, 2], [9.4, 42.1, 2, "moved to the ionisation energy"], [10.7, 57.6, 2], [10.8, 42.8, 2], [11.2, 53.9, 4], [13.5, 30.2, 2], [13.7, 35.1, 4], [14.2, 30.2, 4], [14.7, 29.7, 2], [14.9, 35.2, 2], [15.5, 34.8, 4], [16.2, 31.3, 2], [16.8, 54.1, 2], [17.0, 31.1, 2], [17.3, 45.7, 2], [17.3, 50.6, 4], [17.8, 50.2, 4], [19.1, 32.1, 2], [20.2, 32.1, 2], [20.8, 36.0, 2], [21.7, 67.6, 4], [23.4, 35.9, 2], [24.1, 32.9, 2], [26.5, 40.6, 4], [29.0, 36.7, 2], [32.6, 38.4, 2], [40.6, 77.2, 4], [60.5, 59.6, 6], [87.9, 37.2, 2], [306.7, 436.0, 20], [561.7, 794.4, 4]], "BEB_cross_section_Å²": {"10 eV": 0.59, "12 eV": 1.62, "15 eV": 3.82, "20 eV": 9.19, "30 eV": 18.1, "50 eV": 26.1, "70 eV": 28.2, "100 eV": 28.0, "200 eV": 22.8, "500 eV": 13.7, "1000 eV": 8.37}, "its_peak": {"eV": 80, "Å²": 28.4}, "BEB_rate_coefficient_for_Maxwellian_electrons_m³_per_s": {"kT = 2 eV": {"value": 8.7e-16, "with_the_methods'_highest_and_lowest_ionisation_energies": [8.3e-16, 9.1e-16]}, "kT = 3 eV": {"value": 5.9e-15, "with_the_methods'_highest_and_lowest_ionisation_energies": [5.8e-15, 6.1e-15]}, "kT = 5 eV": {"value": 3.6e-14, "with_the_methods'_highest_and_lowest_ionisation_energies": [3.5e-14, 3.6e-14]}, "kT = 10 eV": {"value": 1.8e-13, "with_the_methods'_highest_and_lowest_ionisation_energies": [1.8e-13, 1.9e-13]}}, "on_G₀W₀'s_levels": {"G₀W₀_levels_[binding_eV,kinetic_eV,electrons,make-up]": [[8.2, 43.2, 2, "61% C 2p, 23% Ru 4d"], [8.2, 54.1, 2, "54% Ru 4d, 32% C 2p"], [8.9, 55.9, 2, "61% Ru 4d, 24% C 2p"], [9.5, 54.3, 2, "56% Ru 4d, 27% C 2p"], [9.9, 42.9, 2, "60% C 2p, 30% Ru 4d"], [10.4, 43.2, 2, "53% C 2p, 33% Ru 4d"], [12.6, 32.8, 4, "63% C 2p, 33% H 1s"], [12.7, 36.9, 2, "77% C 2p"], [13.1, 30.5, 4, "55% C 2p, 32% H 1s"], [13.5, 33.1, 2, "74% C 2p"], [13.6, 36.5, 2, "76% C 2p"], [14.1, 35.9, 4, "70% C 2p, 22% H 1s"], [14.9, 33.4, 2, "66% C 2p, 22% H 1s"], [15.1, 51.8, 6, "57% O 2p, 31% C 2p"], [15.3, 46.5, 2, "43% O 2p, 38% C 2p"], [15.4, 53.4, 2, "28% O 2p, 27% C 2p"], [15.6, 44.1, 2, "42% C 2p, 40% O 2p"], [15.7, 36.4, 2, "54% C 2p"], [17.2, 33.6, 2, "59% C 2p, 20% H 1s"], [18.1, 32.4, 2, "50% C 2p, 25% H 1s"], [18.4, 63.9, 4, "39% O 2p, 24% C 2s"], [18.5, 40.4, 2, "44% C 2p, 25% C 2s"], [20.9, 35.3, 4, "44% C 2s, 34% H 1s"], [22.8, 41.5, 4, "54% C 2s, 29% C 2p"], [25.0, 37.4, 2, "59% C 2s, 21% C 2p"], [27.4, 39.1, 2, "63% C 2s, 24% C 2p"], [34.0, 78.3, 4, "57% O 2s"], [53.4, 60.0, 6, "97% Ru 4p", "DFT's"], [76.9, 37.4, 2, "93% Ru 4s", "DFT's"], [280.6, 435.5, 20, "99% C 1s", "DFT's"], [524.7, 793.7, 4, "100% O 1s", "DFT's"]], "BEB_cross_section_Å²": {"10 eV": 0.782, "12 eV": 2.27, "15 eV": 5.35, "20 eV": 12.3, "30 eV": 22.7, "50 eV": 31.2, "70 eV": 33.2, "100 eV": 32.5, "200 eV": 26.2, "500 eV": 15.5, "1000 eV": 9.47}, "its_peak": {"eV": 76, "Å²": 33.2}, "BEB_rate_coefficient_for_Maxwellian_electrons_m³_per_s": {"kT = 2 eV": 1.2e-15, "kT = 3 eV": 8.1e-15, "kT = 5 eV": 4.7e-14, "kT = 10 eV": 2.3e-13}, "agreement": "Its first level, at 8.17 eV, is 1% above ωB97M-V's vertical ionisation energy without its spin–orbit shift. Its peak is 17% above that on Hartree–Fock's levels, and its rate at kT = 3 eV is 37% above theirs."}, "in_ωB97M-V": {"dipole_moment_D": 3.47, "mean_polarisability_Å³": 22.6}, "atoms_in_ωB97X-D3(BJ)_Å": "Ru 0.000 0.000 0.000; C -1.253 -1.028 1.568; C -0.124 -1.859 1.328; C 0.895 -2.309 2.341; C 0.775 -1.622 3.698; C -0.150 -2.232 -0.053; C -1.338 -1.675 -0.645; C -2.016 -0.928 0.348; H -1.526 -0.584 2.524; H 0.778 -3.399 2.466; H 1.903 -2.157 1.926; H -0.193 -1.841 4.175; H 0.865 -0.529 3.602; H 1.568 -1.967 4.379; H 0.568 -2.886 -0.546; H -1.657 -1.804 -1.679; H -2.952 -0.385 0.221; C 1.963 0.321 0.744; H 1.940 0.382 1.843; H 2.451 1.236 0.375; H 2.598 -0.531 0.455; C -0.343 1.791 0.395; O -0.566 2.885 0.659; C 0.700 0.440 -1.668; O 1.136 0.686 -2.700", "notes_on_the_results": {"doubts": ["In B2GP-PLYP-D3(BJ), Ru(EtCp)Me(CO)2⁺ at the neutral's structure slid away from the electronic state that it started in."]}, "run_times": ["ωB97X-D3(BJ) relaxations of a neutral species, with its vibrations, and its single points in four functionals and with spin–orbit coupling, and its ions at that structure, its Hartree–Fock orbitals and its dipole in small fields, in PySCF (25 atoms): 2,048 s on 16 vCPUs (AMD EPYC).", "ωB97X-D3(BJ) single points of a neutral and its cation, with the neutral's Hartree–Fock orbitals and G0W0 levels, in PySCF (25 atoms): 291 s on 16 vCPUs (AMD EPYC)."]}